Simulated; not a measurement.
{"formula": "C19H15OP", "space_group": "P-1", "property": "relaxed structure and formation energy", "method": {"name": "r²SCAN+rVV10", "program": "dft", "known_error": "On molecular and organic crystals with hydrogen in our tests, none with a Hubbard U, it put 14 formation energies 0.1 eV per atom below their measured enthalpies, and made volumes 5% too small, on average. Its competing phases and elements may have used any of our builds. Put on one zero, their energies agreed within 0.13 meV per atom in nine of ten, but about one magnetic run in fifty ended in another state."}, "notes": ["The hull is built from a list of measured and predicted phases of these elements, in the same method. Most of those were relaxed by a learned potential and then loosely by DFT, which in a few left the potential's cell as it was.", "The formation energy leaves out zero-point energy, which matters with so much hydrogen.", "The cohesive energy is relative to free atoms, and not to free molecules.", "An organic compound can lie far above the hull and still keep, since its bonds change only over high barriers.", "The groups are judged by their atoms' distances, and leave out bonds to metals.", "A label such as C1 counts that element's sites, in the structure's order.", "The formation energy is relative to graphite, H₂ molecules, black P (measured enthalpies usually start from red P or else from white P, which lies higher) and O₂ molecules.", "Our list of phases has no other structure of this formula, so none was compared.", "In a crystal of molecules, the gap in r²SCAN+rVV10 was typically 35 to 45% narrower than by G₀W₀ in our tests."], "values": {"formation_energy_eV_per_atom": -0.013, "energy_above_hull_meV_per_atom": 209, "cohesive_energy_eV_per_atom": 5.23, "band_gap_eV": 2.35, "gap_is_direct": true, "least_direct_gap_eV": 2.35, "density_g_per_cm3": 1.36, "volume_Å3_per_atom": 9.85, "magnetic_order": "none", "covalent_groups_of_non_metals_per_formula_unit": {"C19H15OP": 1}, "dimensions_of_bonding": 0, "is_polar": false, "nearest_neighbours_Å": {"C–H": 1.08, "C–O": 1.22, "C–C": 1.38, "C–P": 1.83}, "neighbours": {"C1, C2, C3, C5, C7, C8, C9, C10, C12, C14, C15, C16, C17 and C18": "1 H at 1.08 to 1.09 Å and 2 C at 1.38 to 1.40 Å (C–C–C 119 to 121°)", "C4": "1 H at 1.11 Å, 1 O at 1.22 Å and 1 C at 1.46 Å (O–C–C 125°)", "C6": "3 C (1 at 1.40, 1 at 1.42 and 1 at 1.46 Å)", "C11, C13 and C19": "2 C at 1.40 to 1.42 Å (117 to 119° apart) and 1 P at 1.83 Å", "H1, H2, H3, H4, H5, H6, H7, H8, H9, H10, H11, H12, H13, H14 and H15": "1 C at 1.08 to 1.11 Å", "P": "3 C at 1.83 Å", "O": "1 C at 1.22 Å"}, "lowest_mixture_of_other_formulas": [{"formula": "C", "share_of_atoms": 0.414}, {"formula": "CH4", "space_group": "I-43m", "share_of_atoms": 0.382, "formation_energy_eV_per_atom": -0.258, "structure_is_from": "the Materials Project"}, {"formula": "C4H12P2O3", "space_group": "C2/c", "share_of_atoms": 0.194, "formation_energy_eV_per_atom": -0.635, "structure_is_from": "OQMD"}, {"formula": "P", "share_of_atoms": 0.009}], "energy_above_that_mixture_meV_per_atom": 209}, "structure": {"cell": {"a": 8.304, "b": 10.131, "c": 10.062, "alpha": 106.15, "beta": 102.81, "gamma": 110.89}, "sites": [["C", "2i", 0.0275, 0.0606, 0.3667], ["C", "2i", -0.0055, 0.6981, -0.006], ["C", "2i", 0.0412, 0.1977, 0.4573], ["C", "2i", 0.0843, 0.6314, 0.4433], ["C", "2i", 0.0567, 0.8299, 0.965], ["C", "2i", 0.1153, 0.7779, 0.5492], ["C", "2i", 0.0926, 0.6967, 0.1251], ["C", "2i", 0.145, 0.0531, 0.7335], ["C", "2i", 0.2157, 0.9604, 0.0664], ["C", "2i", 0.2506, 0.8268, 0.2267], ["C", "2i", 0.2921, 0.8936, 0.6501], ["C", "2i", 0.3023, 0.0306, 0.7415], ["C", "2i", 0.3148, 0.9607, 0.1985], ["C", "2i", 0.3627, 0.5878, 0.8779], ["C", "2i", 0.384, 0.7052, 0.8272], ["C", "2i", 0.4549, 0.3835, 0.3207], ["C", "2i", 0.4294, 0.483, 0.8271], ["C", "2i", 0.4781, 0.5021, 0.2714], ["C", "2i", 0.474, 0.7195, 0.7262], ["H", "2i", -0.0187, 0.8317, 0.8631], ["H", "2i", 0.0615, 0.4441, 0.6302], ["H", "2i", 0.1307, 0.4021, 0.0848], ["H", "2i", 0.0447, 0.5946, 0.1491], ["H", "2i", 0.1489, 0.0416, 0.3754], ["H", "2i", 0.1741, 0.2884, 0.5369], ["H", "2i", 0.1566, 0.1601, 0.8066], ["H", "2i", 0.2613, 0.0628, 0.0427], ["H", "2i", 0.2923, 0.5778, 0.9561], ["H", "2i", 0.324, 0.8257, 0.33], ["H", "2i", 0.3288, 0.7848, 0.8655], ["H", "2i", 0.3843, 0.3734, 0.3986], ["H", "2i", 0.4256, 0.5831, 0.312], ["H", "2i", 0.4347, 0.121, 0.8214], ["H", "2i", 0.4098, 0.3902, 0.8649], ["P", "2i", 0.498, 0.8657, 0.6488], ["O", "2i", 0.2039, 0.5908, 0.4306]], "relaxed_in": "r²SCAN+rVV10", "before_relaxation": {"source": "a measured one from the Crystallography Open Database", "space_group": "P-1", "cell": {"a": 8.584, "b": 10.142, "c": 10.661, "alpha": 107.2, "beta": 105.93, "gamma": 107.95}, "sites": [["C", "2i", 0.0098, 0.0461, 0.3477], ["C", "2i", 0.0225, 0.7085, 0.0057], ["C", "2i", 0.0316, 0.1811, 0.4434], ["C", "2i", 0.0776, 0.6403, 0.4462], ["C", "2i", 0.0812, 0.8339, 0.9762], ["C", "2i", 0.1145, 0.7869, 0.5543], ["C", "2i", 0.1185, 0.7125, 0.1357], ["C", "2i", 0.1581, 0.0597, 0.7488], ["C", "2i", 0.2335, 0.9632, 0.0756], ["C", "2i", 0.2691, 0.8415, 0.2351], ["C", "2i", 0.2885, 0.8944, 0.6535], ["C", "2i", 0.3069, 0.0305, 0.7504], ["C", "2i", 0.3297, 0.9693, 0.2069], ["C", "2i", 0.3787, 0.5872, 0.8612], ["C", "2i", 0.3863, 0.6989, 0.8114], ["C", "2i", 0.4502, 0.3813, 0.3188], ["C", "2i", 0.4537, 0.4899, 0.8191], ["C", "2i", 0.4585, 0.4937, 0.2702], ["C", "2i", 0.4716, 0.7166, 0.7205], ["H", "2i", 0.0179, 0.8316, 0.8888], ["H", "2i", 0.0414, 0.4216, 0.6161], ["H", "2i", 0.0806, 0.378, 0.0609], ["H", "2i", 0.0811, 0.6276, 0.1557], ["H", "2i", 0.1086, 0.0261, 0.3482], ["H", "2i", 0.1462, 0.2531, 0.5083], ["H", "2i", 0.1732, 0.1519, 0.8139], ["H", "2i", 0.2719, 0.047, 0.0542], ["H", "2i", 0.3227, 0.5779, 0.9234], ["H", "2i", 0.3315, 0.8435, 0.3226], ["H", "2i", 0.3333, 0.7634, 0.8393], ["H", "2i", 0.3913, 0.3706, 0.379], ["H", "2i", 0.4054, 0.5582, 0.2973], ["H", "2i", 0.4201, 0.1032, 0.8174], ["H", "2i", 0.4456, 0.4127, 0.8506], ["P", "2i", 0.4836, 0.8583, 0.6453], ["O", "2i", 0.1837, 0.5913, 0.4292]]}}, "measured": ["Measured at an unlisted temperature: a = 8.584 Å, b = 10.142 Å, c = 10.661 Å, α = 107.20°, β = 105.93° and γ = 107.95° (Inorganic Chemistry, 2001; COD 4320595). The relaxed volume is 8.1% smaller. In the measured cell, the relaxed fractional coordinates put every atom but H within 0.26 Å of its measured place, and every H within 0.49 Å. A measured place of H is often rough, above all where it was found with X-rays, which hardly see H and put it too near the atom that it is bonded to."], "notes_on_the_results": {"notes": ["DFT reaches this structure both by itself and after a learned potential has taken the relaxation's first steps. No distortion of lower symmetry was looked for, except any that an order of spins or orbitals brings, so the crystal may be unstable against one.", "Its volume ends 8% smaller than in the measured structure from which it began. The calculation leaves out thermal and zero-point expansion.", "The strongest bonds, judged by their lengths, form separate C₁₉H₁₅PO groups, and the shortest contact between those is H–H at 2.29 Å. Between atoms other than H it is C–C at 3.18 Å.", "No moments survive from a start with parallel spins.", "The band gap is direct, at the zone-boundary point k = (0, 0.5, −0.5). Here k is in the reciprocal axes of the conventional cell."]}, "run_times": {"relaxation_and_ground_state": ["The learned potential PET-MAD, first guess at the structure, which DFT may not use (72 atoms): 49 s on 4 vCPUs (AMD EPYC).", "r²SCAN+rVV10 single point, 2 runs (72 atoms, 18 k-points, spin-polarised): 13 to 18 s each on 16 vCPUs (AMD EPYC).", "r²SCAN+rVV10 relaxation, 5 runs (72 atoms): from 11 s (18 k-points, 2 steps) to 44 s (18 k-points, 14 steps) on 16 vCPUs (AMD EPYC), summing to 2.1 min.", "r²SCAN+rVV10 single point with band energies, 2 runs (72 atoms, 18 k-points): 9 s (bands at 7 k-points) and 40 s (bands at 70 k-points) on 16 vCPUs (AMD EPYC).", "Together these used 58 vCPU-minutes."]}}